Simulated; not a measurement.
{"formula": "FeSeCl7", "space_group": "P1", "property": "effective masses", "method": {"name": "r²SCAN+U+rVV10 without spin–orbit coupling or phonons, as the bare bands' conductivity masses, averaged over each edge's carriers at 300 K", "program": "The DFT code and BoltzTraP2 26.3.1"}, "notes": ["A carrier's mass is the harmonic mean over directions.", "The distance to the next band is the least at one k-point, among the states within 0.1 eV of the edge.", "A density-of-states mass is that of one band with both spins which would hold as many carriers.", "The moments are held in their order, which a real crystal may have lost at 300 K. Another order, even of nearly the same energy, can halve or double a heavy mass.", "These masses can depend strongly on the U, and with the same U two codes differed by a quarter in one of our tests. Real carriers in such a crystal may hop as small polarons, which are left out.", "Coordinates of k are in the reciprocal axes of the conventional cell.", "The remaining notes are on the crystal's structure and ground state.", "In our tests on five chlorides and bromides, the gap in r²SCAN with a U was up to 1.5 eV too narrow.", "r²SCAN+U+rVV10 can choose the wrong magnetic order, or give one to a crystal that really has none."], "caution": "Some of these results are doubtful; see the notes after them.", "structure": {"cell": {"a": 6.281, "b": 8.143, "c": 9.666, "alpha": 85.2, "beta": 77.48, "gamma": 82.95}, "sites": [["Fe", "1a", 0, 0, 0], ["Fe", "1a", 0.2652, 0.4294, 0.4361], ["Se", "1a", 0.4577, 0.3916, 0.9554], ["Se", "1a", 0.6829, 0.8264, 0.4289], ["Cl", "1a", 0.0482, 0.6444, 0.5339], ["Cl", "1a", 0.1801, 0.3632, 0.2381], ["Cl", "1a", 0.1723, 0.5025, 0.8758], ["Cl", "1a", 0.222, 0.2193, 0.5894], ["Cl", "1a", 0.3467, 0.0579, 0.9491], ["Cl", "1a", 0.4285, 0.9244, 0.3152], ["Cl", "1a", 0.4841, 0.8082, 0.6411], ["Cl", "1a", 0.5687, 0.6193, 0.0018], ["Cl", "1a", 0.6104, 0.4901, 0.3883], ["Cl", "1a", 0.6817, 0.3559, 0.7534], ["Cl", "1a", 0.7822, 0.2159, 0.0941], ["Cl", "1a", 0.817, 0.0538, 0.4492], ["Cl", "1a", 0.9125, 0.9182, 0.8147], ["Cl", "1a", 0.9881, 0.7884, 0.1631]], "relaxed_in": "r²SCAN+U+rVV10 (U = 2.5 eV on Fe)", "starting_structure": "a measured one from the Crystallography Open Database"}, "values": {"electron_mass_mₑ": 12, "electron_masses_by_direction_mₑ": {"at 17° from [110]": 8.9, "at 27° from the normal to the bc plane": 12, "at 10° from [1−11]": 17}, "electron_density_of_states_mass_mₑ": 9.0, "effective_density_of_conduction_states_at_300_K_per_cm3": 6.7e+20, "conduction_bottom_at": "zone-boundary point k = (0, 0, 0.5)", "distance_to_the_next_conduction_band_of_its_spin_eV": 0.01, "distance_to_the_conduction_bottom_of_the_other_spin_eV": 0.02, "hole_mass_mₑ": 8.3, "hole_masses_by_direction_mₑ": {"at 7° from a": 4.3, "at 10° from [01−1]": 13, "at 22° from [011]": 20}, "hole_density_of_states_mass_mₑ": 7.2, "effective_density_of_valence_states_at_300_K_per_cm3": 4.9e+20, "valence_top_at": "near k = (0.13, 0.31, −0.13)", "distance_to_the_next_valence_band_of_its_spin_eV": 0.0, "distance_to_the_valence_top_of_the_other_spin_eV": 0.01}, "ground_state": {"method": "r²SCAN+U+rVV10", "program": "dft", "energy_above_hull_meV_per_atom": 19, "magnetic_order": "ferrimagnetic"}, "notes_on_the_results": {"notes": ["The remaining notes are on the crystal's structure and ground state.", "Its opposed Fe moments are equal, as in an antiferromagnet, and it counts as ferrimagnetic only because no symmetry relates their sites."], "on_the_method": {"known_error": "We have no test on magnets or on crystals of molecules or on bands as narrow as its electrons' and holes', whose masses depend strongly on the functional and the U, and whose real carriers often hop as small polarons."}}, "run_times": {"this_property": ["r²SCAN+U+rVV10 single point with band energies, 6 runs (18 atoms, 96 k-points, spin-polarised): from 40 s (bands at 1 k-point) to 3.1 min (bands at 320 k-points) on 16 vCPUs (AMD EPYC), summing to 11 min.", "BoltzTraP2, band interpolation and Boltzmann transport (18 atoms, 24 bands, 394 irreducible k-points): 9 s on 4 vCPUs (Intel Xeon).", "Together these used 3.0 vCPU-hours."]}}